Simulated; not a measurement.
{"formula": "Ba2AgZn3Al4", "space_group": "P-4m2", "property": "optical response and colour of a metal", "method": {"name": "r²SCAN", "program": "dft", "known_error": "In our tests on 21 metals, its reflectance near 633 nm missed the measured one by 4 percentage points in the median, but by 19 to 28 in copper, TiN and AuAl₂, and in an earlier test by 38 in VN."}, "notes": ["The spectrum is that of independent particles, without local fields or spin–orbit coupling. The free electrons' damping isn't calculated, but taken as 0.1 eV. The transitions between bands are smeared by 0.1 eV, and their lifetimes, which would smooth peaks and dips, are left out.", "A reflectance is a flat surface's at normal incidence, and the colour is that of its mirror reflection in daylight. They and ε are means over polarisations. The film is free-standing and has that mean ε, and the sunlight is AM1.5G. The sphere is far smaller than the wavelength, and a value for a range is a mean over photon energy. The dip is the lowest clear local minimum from 390 to 750 nm, and its place is only rough.", "The lowest plasmon is taken as the first energy at which ε₁ rises through zero with an ε₂ under 2, or under 5 if that zero is sharp. The strongest peak of energy loss can lie far higher. Over 8 eV ε₁ often grazes zero, so the plasmon can be many eV wide, and another zero could have counted. Its energy hasn't been tested against measurement."], "structure": {"cell": {"a": 4.535, "c": 11.092}, "sites": [["Ba", "2g", 0, 0.5, 0.2498], ["Ag", "1a", 0, 0, 0], ["Zn", "1b", 0.5, 0.5, 0], ["Zn", "2g", 0, 0.5, 0.629], ["Al", "1c", 0.5, 0.5, 0.5], ["Al", "1d", 0, 0, 0.5], ["Al", "2g", 0, 0.5, 0.8778]], "relaxed_in": "r²SCAN", "starting_structure": "a calculated one from the Alexandria database"}, "values": {"unscreened_plasma_energy_of_free_electrons_eV": 4.69, "least_unscreened_plasma_energy_over_polarisations_eV": 3.99, "polarisation_of_plasmon_and_onset": "across c", "lowest_plasmon_eV": 11.07, "interband_onset_eV": null, "reflectance_percent": {"450 nm": 52, "550 nm": 55, "633 nm": 54, "650 nm": 54}, "permittivity_at_633_nm": {"ε1": -2.0, "ε2": 20}, "dip_in_reflectance": {"wavelength_nm": 460, "reflectance_percent": 52}, "interband_ε2": {"0.5 eV": 48, "0.75 eV": 31, "1 eV": 24, "1.25 eV": 20, "1.5 eV": 19, "2 eV": 20, "3 eV": 13, "5 eV": 4.9}, "plasmonic_quality_−ε1/ε2_at_633_nm": 0.1, "colour_CIELAB": {"L*": 79, "a*": 0, "b*": 2, "C*": 2}, "sunlight_absorbed_by_an_opaque_piece_percent": 38, "daylight_through_a_10_nm_film_percent": 26, "width_of_hyperbolic_range_eV": 0.0, "absorption_of_a_small_sphere_in_water_um2_per_um3": {"400 to 700 nm": 17, "700 to 1350 nm": 6.6}, "mean_interband_ε2_from_800_to_2500_nm": 26}, "ground_state": {"method": "r²SCAN", "program": "dft", "energy_above_hull_meV_per_atom": 52, "magnetic_order": "none"}, "notes_on_the_results": {"notes": ["The free electrons' plasma energy is 4.69 eV (5.0 across c and 4.0 along c). The plasmon is given for light polarised across c, where the crystal conducts best. With the transitions between bands, the lowest plasmon lies at 11.07 eV, where that polarisation's ε₁ rises through zero and ε₂, with the free electrons' part, is 0.66.", "For light polarised across c, the ε₂ of the transitions between bands is already over 1 at 0.3 eV, the lowest energy that is looked at, so no onset is given. A clear window, in which it stays under 1 just above the plasmon, is looked for only where the plasmon lies under 5 eV.", "At 633 nm, by axis, ε is −2.2 + 25i across c and −1.7 + 9.9i along c. Depending on the polarisation, it reflects 59% across c and 46% along c, a contrast of 13 points.", "The absorption of a small sphere of it in water has no strong, clear peak between 0.5 and 5 eV, but rises to 112 μm² per μm³ by 5 eV. The sphere's plasmon needs ε₁ near −3.5 and a small ε₂.", "From 2.08 eV to 2.83 eV, ε₁ is negative for one polarisation and positive for another. But to count as hyperbolic it has to be larger in size than ε₂ in both, and no such range is 0.05 eV wide. Within that stretch it comes nearest at 2.28 eV, where ε is −7.5 + 17i across c and 1.3 + 12i along c."]}, "run_times": {"this_property": ["r²SCAN single point with independent-particle optics (10 atoms, 256 k-points, 128-point k-mesh for the optics, 121 bands, k·p interpolation between the k-points): 1.9 min on 4 vCPUs (AMD EPYC)."]}}